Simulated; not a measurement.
{"formula": "Rb2AlNp3O12", "space_group": "R-3m", "property": "band gap", "method": {"name": "HSE06, without phonons or spin–orbit coupling", "program": "dft", "known_error": "In our tests HSE06 left no gap in two magnets that are measured to have one of about 1 eV or more."}, "notes": ["The calculation keeps the crystal's symmetry, so it could miss a gap that needs orbitals or charges to order, or atoms to pair.", "The remaining notes are on the crystal's structure and ground state.", "A partly filled 5f shell has several states in r²SCAN, and a calculation can end in one that is up to 0.1 eV per atom above the lowest, with another gap and another ranking of the magnetic orders.", "The ground state's moments on neptunium are the spins alone, without the orbital moments that spin–orbit coupling brings. The real moments on neptunium, and their order, may be quite different, or they may vanish.", "r²SCAN can give a metal moments that are too large, or that the real one lacks, and can choose the wrong order."], "caution": "The crystal's structure or ground state is in some doubt; see the notes after the results.", "structure": {"cell": {"a": 7.773, "c": 17.057}, "sites": [["Rb", "6c", 0, 0, 0.3715], ["Al", "3a", 0, 0, 0], ["Np", "9d", 0.5, 0, 0.5], ["O", "18h", 0.1169, 0.8831, 0.9381], ["O", "18h", 0.1294, 0.8706, 0.1979]], "relaxed_in": "r²SCAN", "starting_structure": "a calculated one from the Alexandria database"}, "values": {"band_gap_eV": 0.0, "sizes_of_the_largest_moments_within_atomic_spheres_μB": {"Np": 0.65}}, "ground_state": {"method": "r²SCAN", "program": "dft", "energy_above_hull_meV_per_atom": 57, "band_gap_eV": 0.0, "band_gap_with_spin_orbit_eV": 0.0, "magnetic_order": "antiferromagnetic", "kind_of_order_is_decided_in_this_method": false}, "notes_on_the_results": {"notes": ["The bands touch, cross or nearly do, so any gap is under 0.05 eV.", "The band edges aren't followed once the gap has closed, so how far the bands overlap or have crossed is unknown.", "The remaining notes are on the crystal's structure and ground state.", "The magnetic order is undecided, since the lowest states are too close to rank with confidence.", "The ground state's Fermi level lies about 0.1 eV above a gap of about 0.5 eV, with 4 electrons between them for every 36 atoms, and less than 0.1 eV below a gap of about 1.2 eV, with 2 holes between them for every 36 atoms. r²SCAN puts the filled 5f levels of neptunium too high and the empty ones too low, which can close a gap. Such salts are usually insulators, so the real crystal may well have a gap."]}, "run_times": {"this_property": ["HSE06 single point with band energies, 2 runs (36 atoms, 36 k-points, bands at 2 k-points, spin-polarised): 14 to 15 min each on 32 vCPUs (Intel Xeon).", "PBEsol+U single point, 3 runs (36 atoms, 4 k-points, spin-polarised): 50 to 71 s each on 4 vCPUs (Intel Xeon), summing to 3.0 min.", "PBEsol+U search for the lowest filling of the orbitals (36 atoms, 4 k-points, spin-polarised, light settings): 1.8 min on 4 vCPUs (Intel Xeon).", "Together these used 16 vCPU-hours."]}}